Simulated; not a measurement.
{"material": "amorphous Ti₅₃Nb₃₇La₁₀ oxide", "family": "optical oxide films and glasses", "design": {"base": "Ti", "second": "La", "second_percent": 10, "third": "Nb", "third_percent": 37, "fourth": null, "fourth_percent": 0}, "nominal_atomic_percent": {"La": 3.19, "Nb": 11.8, "O": 68.1, "Ti": 16.91}, "method": "One cell of this glass, which learned potentials quenched from the melt and DFT then relaxed. One cell's values scatter about the glass's. Springs kept the hot anions from pairing. So fast a quench leaves more disorder than a real glass has, and the composition may really crystallise or unmix. VASP then calculated the cells in r²SCAN+rVV10 at one k-point, without spin. A cell counts as relaxed if no force is over 0.15 eV/Å. A learned potential proposes how the ions follow a strain or a field, and directions in which it slides are pinned. That can leave one cell's modulus a fifth too high. The moduli are Voigt's averages, an upper bound. Neighbours are counted within 1.32 times the cation's usual distance to its three nearest anions, and their means are over the cations. The mean bond length averages each kind of bond's median. The formation energy is from the elements' crystals and molecules, whose runs had their own cutoff and k-meshes, with no correction. The electrons' responses are plain r²SCAN's. The spectrum is of independent electrons on a finer mesh, with the empty bands raised by HSE06's shift. Tauc's line is fitted where α is 30,000 to 200,000 per cm, and no gap is given where it ends well below the cells' lowest transitions. The index is at 633 nm, from ε∞ in a finite field, with that spectrum's dispersion.", "check_against_measurements": {"summary": "Against measurements on dense films and bulk glasses of oxides and oxynitrides, this method's mean error, and its root-mean-square error in a change, were: density 1% low and 5% (45 cases); Young's modulus 18% low and 21% (29 cases); index 1% high and 3% (34 cases); dielectric constant κ 3% low and 37% (76 cases); Tauc gap 13% low and 23% (31 cases, and 1 with no value). Over amorphous materials of all sorts, they were 1% high and 2% for 50 bond lengths, and 1% high and 13% for 53 coordination numbers. No formation energy or thermal conductivity was compared.", "properties": {"density": {"bar": "met", "least_change_taken_as_resolved": "12%"}, "Young's modulus": {"bar": "missed, with an error in a change of 21% (23% among films), against a bar of 11% and 64% for predicting no change", "least_change_taken_as_resolved": "26%"}, "refractive index": {"bar": "missed, with an error in a change of 4.1% among films, against a bar of 3.5% and 19% for predicting no change", "least_change_taken_as_resolved": "7%"}, "dielectric constant κ": {"bar": "missed, with an error in a change of 37% (45% among films), against a bar of 15% and 90% for predicting no change", "least_change_taken_as_resolved": "57%"}, "Tauc gap": {"bar": "missed, with an error in a change of 23%, against a bar of 9% and 39% for predicting no change", "least_change_taken_as_resolved": "26%"}, "mean bond length": {"bar": "missed, with an error in a change of 2.7% among films, against a bar of 2% and 22% for predicting no change", "least_change_taken_as_resolved": "4%"}, "mean coordination number": {"bar": "missed, with an error in a change of 13% (15% among films), against a bar of 10% and 69% for predicting no change", "least_change_taken_as_resolved": "17%"}}}, "atoms_in_the_cell": {"La": 4, "Nb": 12, "O": 68, "Ti": 16}, "density_g_per_cm3": 4.458, "youngs_modulus_gpa": 84.071, "mean_coordination": 5.719, "mean_bond_length_angstrom": 2.039, "formation_energy_ev_per_atom": -3.192, "static_dielectric_constant": 24.131, "refractive_index": 2.234, "tauc_gap_ev": 4.234, "bulk_modulus_gpa": 78.363, "shear_modulus_gpa": 31.816, "electronic_dielectric_constant": 4.736, "hse06_gap_between_levels_at_gamma_ev": 4.269, "failures": [], "structure_from_the_learned_potential": {"cubic_cell_side_angstrom": 10.936, "positions_angstrom": {"La": [[10.915, 5.448, 3.852], [6.245, 1.76, 2.219], [7.532, 0.163, 6.296], [4.719, 5.246, 0.278]], "Nb": [[0.463, 0.814, 8.076], [4.826, 9.813, 4.729], [8.841, 3.719, 0.217], [1.963, 10.576, 2.8], [3.477, 10.158, 7.98], [10.625, 9.172, 5.445], [6.368, 2.103, 9.64], [1.897, 7.232, 1.181], [0.562, 1.94, 0.614], [6.173, 8.308, 9.325], [7.939, 8.095, 4.539], [10.047, 3.659, 8.035]], "O": [[4.734, 10.506, 6.506], [5.433, 7.733, 7.696], [9.844, 8.891, 1.265], [7.769, 9.025, 8.763], [5.884, 0.181, 4.059], [4.251, 7.758, 5.19], [1.459, 8.469, 10.714], [2.699, 3.913, 8.96], [6.893, 6.55, 4.431], [10.682, 10.244, 9.025], [4.999, 1.282, 10.589], [8.407, 6.394, 8.077], [5.734, 3.846, 9.348], [1.096, 1.383, 9.81], [2.019, 8.765, 2.306], [3.351, 6.445, 2.24], [1.149, 5.468, 5.968], [7.388, 4.159, 1.403], [9.756, 7.459, 4.618], [0.395, 5.075, 8.501], [5.226, 9.955, 9.088], [8.835, 4.451, 3.988], [3.019, 10.482, 4.298], [8.558, 1.794, 5.006], [10.008, 2.838, 1.47], [3.437, 10.845, 1.521], [9.703, 1.727, 8.053], [0.05, 10.685, 6.439], [6.237, 2.592, 6.023], [9.217, 5.519, 0.008], [8.286, 3.791, 9.15], [0.047, 7.881, 7.22], [10.649, 3.365, 10.136], [5.014, 8.611, 3.046], [8.465, 0.637, 2.252], [2.637, 8.64, 7.512], [0.232, 10.213, 3.622], [0.365, 6.458, 1.684], [1.325, 8.108, 5.068], [0.762, 2.853, 7.242], [6.469, 3.715, 3.84], [9.0, 10.0, 4.503], [7.686, 2.035, 0.044], [7.728, 8.856, 2.79], [6.1, 10.408, 1.141], [4.439, 3.438, 1.545], [3.16, 6.053, 7.269], [3.433, 3.41, 6.321], [5.895, 6.265, 2.167], [7.392, 7.929, 0.239], [6.19, 6.285, 9.638], [1.943, 4.271, 3.308], [8.877, 8.853, 6.506], [6.07, 5.208, 6.931], [4.525, 5.326, 4.771], [6.572, 9.037, 5.448], [4.088, 2.38, 3.841], [4.875, 8.409, 0.124], [8.97, 4.115, 6.625], [2.32, 0.598, 7.488], [6.84, 1.111, 8.252], [2.941, 10.386, 9.815], [9.905, 7.894, 9.95], [2.41, 5.949, 10.685], [8.704, 6.424, 2.347], [1.856, 3.383, 0.656], [1.601, 1.585, 2.379], [0.23, 0.024, 0.956]], "Ti": [[6.186, 8.718, 1.559], [1.617, 7.209, 6.593], [9.256, 7.927, 8.177], [4.874, 3.409, 5.104], [7.437, 5.231, 2.987], [10.898, 9.411, 10.652], [2.14, 4.232, 7.137], [9.368, 10.222, 2.642], [4.73, 6.476, 6.483], [1.45, 4.5, 10.014], [6.987, 5.156, 8.458], [7.854, 3.322, 5.237], [9.02, 7.253, 0.726], [4.666, 6.713, 3.501], [4.349, 10.439, 0.014], [2.874, 3.066, 2.516]]}}, "structure_relaxed_by_dft": {"cubic_cell_side_angstrom": 10.95, "positions_angstrom": {"La": [[10.921, 5.452, 3.862], [6.263, 1.771, 2.245], [7.536, 0.165, 6.301], [4.748, 5.255, 0.291]], "Nb": [[0.478, 0.821, 8.083], [4.81, 9.83, 4.741], [8.845, 3.718, 0.214], [1.957, 10.58, 2.774], [3.48, 10.148, 8.006], [10.639, 9.186, 5.437], [6.377, 2.109, 9.644], [1.914, 7.217, 1.173], [0.564, 1.945, 0.625], [6.194, 8.326, 9.361], [7.947, 8.111, 4.566], [10.054, 3.652, 8.054]], "O": [[4.726, 10.499, 6.525], [5.423, 7.742, 7.734], [9.874, 8.899, 1.265], [7.782, 9.046, 8.766], [5.879, 0.191, 4.079], [4.272, 7.777, 5.207], [1.469, 8.437, 10.701], [2.692, 3.896, 8.957], [6.878, 6.577, 4.432], [10.728, 10.248, 9.038], [5.005, 1.29, 10.588], [8.435, 6.399, 8.092], [5.743, 3.862, 9.363], [1.073, 1.405, 9.814], [2.011, 8.779, 2.27], [3.359, 6.47, 2.252], [1.131, 5.476, 5.97], [7.398, 4.159, 1.423], [9.778, 7.467, 4.62], [0.409, 5.076, 8.513], [5.242, 9.971, 9.108], [8.831, 4.475, 4.008], [3.017, 10.482, 4.285], [8.551, 1.806, 4.993], [10.02, 2.844, 1.477], [3.433, 10.873, 1.516], [9.717, 1.736, 8.076], [0.008, 10.688, 6.458], [6.239, 2.606, 6.038], [9.19, 5.527, 10.947], [8.284, 3.785, 9.165], [0.038, 7.901, 7.228], [10.645, 3.372, 10.148], [5.023, 8.628, 3.052], [8.492, 0.626, 2.25], [2.635, 8.628, 7.544], [0.228, 10.197, 3.636], [0.378, 6.438, 1.67], [1.347, 8.133, 5.08], [0.763, 2.849, 7.25], [6.464, 3.745, 3.857], [8.997, 10.005, 4.506], [7.686, 2.046, 0.049], [7.749, 8.861, 2.787], [6.103, 10.439, 1.148], [4.454, 3.428, 1.537], [3.153, 6.058, 7.27], [3.419, 3.436, 6.295], [5.906, 6.279, 2.165], [7.405, 7.962, 0.238], [6.213, 6.303, 9.665], [1.962, 4.279, 3.29], [8.862, 8.836, 6.488], [6.083, 5.227, 6.942], [4.521, 5.346, 4.776], [6.577, 9.059, 5.447], [4.1, 2.381, 3.846], [4.891, 8.432, 0.137], [8.971, 4.113, 6.645], [2.323, 0.581, 7.501], [6.873, 1.1, 8.272], [2.94, 10.4, 9.835], [9.915, 7.902, 9.967], [2.444, 5.935, 10.698], [8.715, 6.437, 2.343], [1.865, 3.362, 0.646], [1.597, 1.588, 2.385], [0.296, 0.006, 0.957]], "Ti": [[6.197, 8.744, 1.58], [1.608, 7.218, 6.602], [9.265, 7.945, 8.183], [4.876, 3.425, 5.102], [7.453, 5.252, 2.984], [10.942, 9.414, 10.66], [2.132, 4.243, 7.138], [9.377, 10.209, 2.645], [4.735, 6.499, 6.511], [1.461, 4.506, 10.018], [6.997, 5.172, 8.476], [7.848, 3.332, 5.25], [9.031, 7.273, 0.711], [4.687, 6.727, 3.518], [4.363, 10.462, 0.01], [2.888, 3.059, 2.513]]}}, "run_times": ["melt and quench on the learned potential PET-MAD-S 1.6 (with VASP's single points, to correct its pressure), 6 runs (97 to 104 atoms): 5,850 to 11,048 s each on 4 vCPUs (AMD EPYC, Intel Xeon).", "r²SCAN+rVV10 relaxation in VASP, 6 runs (97 to 104 atoms): 570 to 3,214 s each on 16 vCPUs (AMD EPYC, Intel Xeon).", "r²SCAN response to a field in VASP, 4 runs (97 to 103 atoms): 2,049 to 3,425 s each on 16 vCPUs (AMD EPYC, Intel Xeon).", "r²SCAN+rVV10 force constants in VASP, 4 runs (97 to 103 atoms): 931 to 1,347 s each on 16 vCPUs (AMD EPYC, Intel Xeon).", "r²SCAN+rVV10 elastic constants in VASP, 6 runs (97 to 104 atoms): 1,374 to 2,875 s each on 16 vCPUs (AMD EPYC).", "HSE06 levels in VASP, 4 runs (97 to 103 atoms): 336 to 572 s each on 16 vCPUs (AMD EPYC, Intel Xeon).", "r²SCAN optical spectrum in VASP, 4 runs (97 to 103 atoms): 899 to 1,443 s each on 16 vCPUs (AMD EPYC).", "r²SCAN response to a field in VASP (again, by damped steps, as the Born charges had missed their sum rule), 2 runs (100 to 103 atoms): 5,085 to 5,780 s each on 16 vCPUs (AMD EPYC)."]}